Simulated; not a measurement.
{"formula": "V6GaGe", "space_group": "Pm-3", "property": "plasma frequency and Fermi velocity", "method": {"name": "r²SCAN", "program": "The DFT code and BoltzTraP2 26.3.1", "known_error": "In our tests on 28 metals, its plasma frequencies missed the measured ones by 13% in the median and were mostly too high, most of all in the magnets Fe and FeSn, at 1.7 and 2.6 times the measured."}, "notes": ["BoltzTraP2 interpolated the bands from 399 irreducible k-points. The sums over the Fermi surface are at 300 K, without spin–orbit coupling, averaged over magnetic domains. The plasma frequency is Drude's, unscreened. All electrons are taken to have one mean free path λ, which isn't calculated. Correlations that make electrons heavier are left out.", "These are the figures of the magnetic order that is given, and can change much with that order."], "caution": "The crystal's structure or ground state is in some doubt; see the notes after the results.", "structure": {"cell": {"a": 4.768}, "sites": [["V", "6f", 0.251, 0, 0.5], ["Ga", "1a", 0, 0, 0], ["Ge", "1b", 0.5, 0.5, 0.5]], "relaxed_in": "r²SCAN", "starting_structure": "a calculated one from the Materials Project"}, "values": {"plasma_frequency_eV": 2.34, "rms_fermi_velocity_1e5_m_per_s": 1.58, "resistivity_times_mean_free_path_1e-16_ohm_m2": 15.3}, "ground_state": {"method": "r²SCAN", "program": "dft", "energy_above_hull_meV_per_atom": 25, "magnetic_order": "antiferromagnetic", "kind_of_order_is_decided_in_this_method": false}, "notes_on_the_results": {"notes": ["On their own k-mesh, these sums have 1.14 states per eV and atom at the Fermi level.", "The remaining notes are on the crystal's structure and ground state.", "The magnetic order is undecided, since the lowest states are too close to rank with confidence. DFT often gives a metal weak moments that the real one lacks, so this one's may not be real.", "In its magnetic order, a distortion shifts atoms by up to 0.01 Å, which is averaged out in the structure that is given."]}, "run_times": {"this_property": ["r²SCAN single point with band energies, 5 runs (16 atoms, 432 k-points, spin-polarised): from 52 s (bands at 72 k-points) to 2.1 min (bands at 320 k-points) on 16 vCPUs (AMD EPYC), summing to 7.9 min.", "BoltzTraP2, band interpolation and Boltzmann transport, 3 runs (16 atoms, 32 bands): from 6 s (72 irreducible k-points) to 12 s (399 irreducible k-points) on 4 vCPUs (Intel Xeon), summing to 24 s.", "Together these used 2.1 vCPU-hours."]}}